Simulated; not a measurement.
{"formula": "PbB2O3F2", "space_group": "P31m", "property": "Seebeck coefficient against doping and temperature", "of": {"carriers": "holes"}, "method": {"name": "Boltzmann equation at a constant relaxation time, on HSE06's bands with spin–orbit coupling, as our own script fitted them to its levels and r²SCAN's", "program": "The DFT code and BoltzTraP2 26.3.1", "known_error": "In our only tests with gaps over 1 eV in r²SCAN, on three oxides and TiCoSb, whose gaps reach 2.2 eV, it fell short of all 14 measured coefficients, typically by a third."}, "notes": ["BoltzTraP2 interpolated the bands from 145 k-points that symmetry leaves distinct, and misses further points near the edges by about 1 meV.", "Each mass is that of one parabolic band with as many holes and the same conductivity or Seebeck coefficient.", "The values without an axis are for grains of all orientations side by side.", "While one sign of carrier conducts, the coefficient depends on how the relaxation time changes with energy, and not on its length. The second set of values has scattering in proportion to the density of states, which in doped crystals missed measurements by more, nearly always falling short, and sometimes had the wrong sign.", "Doping only moves the Fermi level in the static crystal's bands, which is crude at 10²¹ per cm³. Phonon drag and polarons are left out, and whether the crystal can be so doped or so heated isn't calculated.", "The remaining notes are on the crystal's structure and ground state.", "The gap in r²SCAN is typically 20 to 30% too narrow, by our tests.", "With spin–orbit coupling a gap in r²SCAN is usually too narrow, so it needn't be nearer the real one than the gap without."], "caution": "Some of these results are doubtful; see the notes after them.", "structure": {"cell": {"a": 4.527, "c": 4.716}, "sites": [["Pb", "1a", 0, 0, 0], ["B", "2b", "1/3", "2/3", 0.4364], ["O", "3c", 0.3998, 0, 0.3381], ["F", "2b", "1/3", "2/3", 0.7451]], "relaxed_in": "r²SCAN", "starting_structure": "a calculated one from the Open Quantum Materials Database"}, "values": {"net_doping_per_cm3": [1e+18, 1e+19, 1e+20, 1e+21], "seebeck_coefficient_microvolt_per_K": {"300 K": [678, 480, 288, 134], "600 K": [793, 595, 398, 212], "900 K": [840, 642, 444, 249]}, "seebeck_coefficient_with_scattering_by_density_of_states_microvolt_per_K": {"300 K": [587, 389, 200, 58], "600 K": [710, 511, 316, 146], "900 K": [788, 589, 393, 210]}, "seebeck_coefficient_by_axis_microvolt_per_K": {"a": {"300 K": [678, 480, 290, 145], "600 K": [802, 604, 407, 221], "900 K": [848, 650, 452, 256]}, "c": {"300 K": [678, 480, 287, 127], "600 K": [787, 588, 392, 205], "900 K": [834, 636, 438, 244]}}, "conductivity_over_relaxation_time_1e18_per_ohm_m_s": {"300 K": [0.014, 0.14, 1.4, 12], "600 K": [0.011, 0.11, 1.1, 10], "900 K": [0.0096, 0.096, 0.95, 9.2]}, "conductivity_over_relaxation_time_by_axis_1e18_per_ohm_m_s": {"a": {"300 K": [0.0084, 0.084, 0.82, 7.2], "600 K": [0.007, 0.07, 0.7, 6.7], "900 K": [0.0062, 0.062, 0.62, 6.1]}, "c": {"300 K": [0.025, 0.25, 2.5, 22], "600 K": [0.019, 0.19, 1.9, 18], "900 K": [0.016, 0.16, 1.6, 15]}}, "fermi_level_below_the_valence_band_top_eV": {"300 K": [-0.13, -0.07, -0.01, 0.08], "600 K": [-0.34, -0.22, -0.1, 0.03], "900 K": [-0.57, -0.39, -0.21, -0.02]}, "conductivity_mass_in_electron_masses": {"300 K": [2.0, 2.0, 2.0, 2.4], "600 K": [2.5, 2.5, 2.5, 2.7], "900 K": [2.9, 2.9, 3.0, 3.1]}, "seebeck_mass_in_electron_masses": {"300 K": [4.2, 4.2, 4.3, 5.2], "600 K": [5.1, 5.1, 5.1, 5.3], "900 K": [4.9, 4.9, 4.9, 4.8]}, "highest_power_factor_over_relaxation_time_1e10_W_per_m_K2_s": {"300 K": 21, "600 K": 47, "900 K": 57}, "doping_at_that_power_factor_per_cm3": {"300 K": 1e+21, "600 K": 1e+21, "900 K": 1e+21}, "seebeck_coefficient_at_that_power_factor_microvolt_per_K": {"300 K": 134, "600 K": 212, "900 K": 249}, "gap_of_these_bands_eV": 6.11}, "ground_state": {"method": "r²SCAN", "program": "dft", "energy_above_hull_meV_per_atom": 0, "magnetic_order": "none"}, "notes_on_the_results": {"notes": ["The bands are r²SCAN's, corrected by a fit to HSE06's own levels at 61 k-points. Near the edges the fit misses a point that is left out of it by about 8 meV, on average.", "The bands have a gap of 6.11 eV, against a gap of 5.23 eV in r²SCAN with spin–orbit coupling.", "Within 0.3 eV of their top, the valence bands have maxima at a point near k = (0.67, −0.33, 0.15) (2 valleys) and at A (one valley, 0.17 eV lower). Here k is in the reciprocal axes of the conventional cell. Valleys with a barrier of under 15 meV between them count as one.", "The highest power factor is sought among the dopings of 10¹⁷ to 10²¹ per cm³ that give the coefficient the carriers' own sign, and leave the Fermi level within 0.5 eV of the gap. At 300, 600 and 900 K it is still rising at one of those limits."]}, "run_times": {"this_property": ["r²SCAN+SOC single point with band energies, 2 runs (8 atoms, 5×5×5 k-mesh): 11 s (bands at 65 k-points) and 15 s (bands at 125 k-points) on 16 vCPUs (Intel Xeon).", "r²SCAN+SOC single point with band energies, 2 runs (8 atoms, 5×5×5 k-mesh): 8 s (bands at 13 k-points) and 24 s (bands at 21 k-points) on 4 vCPUs.", "Gaussian-process model of a hybrid's correction to the bands, 3 runs: 1 to 2 s each on 4 vCPUs (AMD EPYC), summing to 5 s.", "HSE06+SOC single point with band energies, 2 runs (8 atoms, 4×4×4 k-mesh, light settings): 90 s (bands at 20 k-points) and 3.0 min (bands at 28 k-points) on 16 vCPUs (Intel Xeon).", "BoltzTraP2, band interpolation and Boltzmann transport (8 atoms, 8 bands, 145 irreducible k-points): 8 s on 4 vCPUs (AMD EPYC).", "BoltzTraP2, band interpolation and search for valleys (8 atoms, 8 bands, 145 irreducible k-points): 3 s on 4 vCPUs (AMD EPYC).", "Together these used 83 vCPU-minutes."]}}